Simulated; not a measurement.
{"formula": "Zr2CoZn", "space_group": "P4/mmm", "property": "magnetic moments under pressure", "method": {"name": "r²SCAN, from cells of slightly less and more volume with the shape and atoms relaxed, at 0 K", "program": "dft", "known_error": "In our tests of r²SCAN on three strongly magnetic metals, the net moment's fall with pressure was within 12% of the measured one in two of them, but three times too small in YFe₂, and in 29 crystals whose d ln m/d ln V was 1 or more, another meta-GGA found no magnetic order in half, and typically differed by a factor of two in the rest."}, "notes": ["The remaining notes are on the crystal's structure and ground state.", "r²SCAN puts the magnetic metals Cr, Fe and Co too low in energy beside many of their compounds, so one that has been made can seem unstable, most of all where that element is among its competing phases.", "r²SCAN can give a metal moments that are too large, or that the real one lacks, and can choose the wrong order."], "values": {"log_moment_slope_with_log_volume": 0.87, "hydrostatic_bulk_modulus_GPa": 121}, "structure": {"cell": {"a": 3.247, "c": 6.634}, "sites": [["Zr", "2g", 0, 0, 0.2401], ["Co", "1c", 0.5, 0.5, 0], ["Zn", "1d", 0.5, 0.5, 0.5]], "relaxed_in": "r²SCAN", "starting_structure": "a calculated one from the Alexandria database"}, "ground_state": {"method": "r²SCAN", "program": "dft", "energy_above_hull_meV_per_atom": 18, "magnetic_order": "antiferromagnetic"}, "notes_on_the_results": {"notes": ["With 2% less and more volume (steps of 0.02 in ln V), and the shape and atoms relaxed, in the same magnetic order, the pressure changes by +2.53 and −2.33 GPa, which is a bulk modulus of 121 GPa. Each 1% of volume changes a by 0.31% and c by 0.37%.", "The integral of the spin density's size, which is 0.56 μB per atom, changes by −1.75% when squeezed and by +1.73% when stretched, so d ln m/d ln V is 0.87."]}, "run_times": {"this_property": ["r²SCAN relaxation in a fixed cell, 5 runs (8 atoms, 676 k-points, spin-polarised): from 13 s to 34 s (both of those: 2 steps) on 16 vCPUs, summing to 1.8 min."]}}